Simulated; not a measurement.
{"material": "amorphous Al₀.₈Mg₀.₂O₁.₄ on monolayer MoSe₂", "family": "amorphous insulators on monolayer channels", "design": {"channel": "MoSe2", "host": "Al", "guest": "Mg", "share": 0.2, "nitrogen": 0}, "what": "one periodic stack of amorphous Al₀.₈Mg₀.₂O₁.₄ and monolayer MoSe₂, with two interfaces", "formula": "Al48Mg12Mo12H8O88Se24", "method": "A stack is periodic, with one perfect trigonal prismatic sheet of 12 formula units between the two faces of a film of the insulator. The film was melted and quenched alone by the learned potential PET-MAD, with every mass set to 25 u, and four hydrogens on each face, which extra anions balance (two H₂O in an oxide). Restraints kept it within 21 Å, the anions apart, and each hydrogen on an anion near its face. That potential, with D3's dispersion, laid the sheet on the film and set the stack's height. Then r²SCAN+rVV10 relaxed its atoms for up to about eight steps at Γ, and r²SCAN at one other k-point lined up the sheet and the film's middle by the potentials at their atoms. The insulator's edges are medians over 6 cells of the glass alone, which PET-MAD quenched and r²SCAN relaxed. They are from PBE0 with 1/ε∞ of exact exchange, in one snapshot of PET-MAD's zero-point and 300 K vibrations. The sheet is cut from the 2H crystal, as r²SCAN+rVV10 relaxes that. Its edges are the free sheet's in HSE06, each moved as spin–orbit coupling moves r²SCAN's. The code is our DFT code, but for the crystal, the spin–orbit shifts and the glass's ε∞, which are VASP's.", "check_against_measurements": {"summary": "This method failed its check, against 20 barriers for holes by photoemission on MoS₂ and WS₂ of one or more layers. A change of insulator was 1.31 eV off (root mean square), where 0.5 was allowed and predicting no change gives 1.28. The values were 1.0 eV off, and the worst, one each of TiO₂ and ZnO, 2.5 eV. Three changes of channel on silica were 0.95 eV off, against 0.57. Six conduction edges by internal photoemission were from 0.4 eV too low to 1.4 eV too high. These figures are from before hydrogen was tethered to the anions in the melt. The channel's gap, which the barrier for electrons subtracts, is unchecked, as are the density, the permittivity and the bonds.", "properties": {}}, "caveats": ["The barriers rest on the dipoles of the film's faces, which the potential and the assumed amount of hydrogen set, and the standard errors leave that out. The potential feels no long-range field, and nothing keeps a film unpolarised. So a stack's barriers are for the film's middle, between faces whose own can differ by 2 eV. An insulator that is grown on a sheet may meet it quite differently, and its screening of the sheet's gap isn't included.", "A stack has a gap if r²SCAN gives it over 0.3 eV at its one k-point. The others are averaged in, and the mean is unsound if they are the majority.", "By our own rule, a cell is partly crystallised if its cations' strongest Bragg peak is over half a perfect crystal's. Glassy ones have 0.15 to 0.4 of it, and some lie between.", "The hybrid's gaps of these glasses can miss those of real films by about 2 eV either way. Silica's is 9.9 eV against a measured 8.9 (Afanas'ev and Stesmans, 2000).", "The quick quench leaves defects in some films, such as molecules of water, or silicon with under four anions."], "this_stack": {"electron_barrier_ev": 2.237, "hole_barrier_ev": 2.949, "r2scan_gap_at_one_k_point_ev": 1.985}, "mean_of_all_stacks": {"electron_barrier_ev": 2.07, "hole_barrier_ev": 3.113, "percent_with_a_gap": 100.0}, "partly_crystallised": false, "strongest_bragg_peak_of_the_cations": 0.214, "closest_pair_across_without_hydrogen": {"atoms": "Se–O", "angstrom": 3.01}, "hydrogens_on_no_anion": 0, "oxygens_with_two_or_more_hydrogens": 0, "quench_ps": 14.4, "structure_from_learned_potential": {"lattice_angstrom": [[11.46, 0.0, 0.0], [-5.73, 9.924, 0.0], [0.0, 0.0, 26.008]], "sites_fractional": [["Mo", 0.1534, 0.6675, 0.0586], ["Se", 0.8201, 0.3322, 0.9959], ["Se", 0.8202, 0.3319, 0.1234], ["Mo", 0.3208, 0.9995, 0.0597], ["Se", 0.9849, 0.6648, 0.9959], ["Se", 0.9873, 0.6658, 0.1234], ["Mo", 0.1531, 0.1653, 0.0605], ["Se", 0.8201, 0.8318, 0.996], ["Se", 0.8198, 0.8317, 0.1236], ["Mo", 0.3209, 0.4999, 0.0595], ["Se", 0.9856, 0.1638, 0.997], ["Se", 0.9859, 0.1651, 0.1236], ["Mo", 0.4864, 0.8321, 0.0589], ["Se", 0.1528, 0.4988, 0.996], ["Se", 0.1528, 0.5014, 0.1215], ["Mo", 0.4887, 0.3329, 0.0602], ["Se", 0.1527, 0.9991, 0.9971], ["Se", 0.1531, 0.9984, 0.1239], ["Mo", 0.6536, 0.6656, 0.0598], ["Se", 0.3216, 0.3317, 0.9971], ["Se", 0.3209, 0.3331, 0.1233], ["Mo", 0.8195, 0.9977, 0.06], ["Se", 0.4871, 0.6652, 0.9956], ["Se", 0.4867, 0.6663, 0.123], ["Mo", 0.6536, 0.1658, 0.0596], ["Se", 0.3204, 0.8341, 0.9949], ["Se", 0.3198, 0.832, 0.1227], ["Mo", 0.82, 0.4988, 0.0599], ["Se", 0.4873, 0.167, 0.9963], ["Se", 0.4872, 0.1656, 0.1236], ["Mo", 0.9859, 0.8314, 0.0601], ["Se", 0.6539, 0.4991, 0.9963], ["Se", 0.6546, 0.5002, 0.1238], ["Mo", 0.9858, 0.3314, 0.0596], ["Se", 0.6537, 0.9992, 0.9961], ["Se", 0.6524, 0.9981, 0.123], ["O", 0.8689, 0.4461, 0.6492], ["Al", 0.4831, 0.3715, 0.5854], ["Al", 0.0219, 0.6085, 0.653], ["Al", 0.8046, 0.329, 0.6997], ["Al", 0.3335, 0.0615, 0.4054], ["Al", 0.8352, 0.1556, 0.587], ["O", 0.2807, 0.135, 0.8806], ["Al", 0.0739, 0.1596, 0.4328], ["O", 0.6946, 0.7606, 0.6455], ["Al", 0.3237, 0.4179, 0.3591], ["O", 0.9123, 0.1399, 0.4192], ["O", 0.7963, 0.0792, 0.5257], ["Mg", 0.2816, 0.6409, 0.6058], ["Al", 0.2946, 0.2933, 0.6821], ["O", 0.2608, 0.4831, 0.5685], ["Mg", 0.4679, 0.3, 0.3281], ["O", 0.1347, 0.5281, 0.4646], ["Al", 0.9091, 0.416, 0.8117], ["O", 0.7729, 0.62, 0.7177], ["O", 0.4228, 0.3123, 0.7293], ["O", 0.6396, 0.6391, 0.4464], ["Mg", 0.066, 0.3505, 0.66], ["O", 0.767, 0.8334, 0.5441], ["O", 0.9241, 0.5868, 0.8188], ["Al", 0.6762, 0.665, 0.5162], ["Al", 0.1993, 0.8268, 0.5714], ["Al", 0.4903, 0.203, 0.7256], ["O", 0.6439, 0.3064, 0.3447], ["O", 0.3654, 0.4876, 0.4702], ["O", 0.7452, 0.0218, 0.8731], ["O", 0.5875, 0.9108, 0.589], ["Al", 0.187, 0.2143, 0.861], ["O", 0.4243, 0.0318, 0.7178], ["O", 0.1545, 0.3566, 0.2134], ["O", 0.61, 0.3507, 0.4794], ["O", 0.6324, 0.2673, 0.6846], ["O", 0.0824, 0.8489, 0.8837], ["Al", 0.9384, 0.6127, 0.532], ["O", 0.4244, 0.4105, 0.6417], ["O", 0.1529, 0.3124, 0.3921], ["Al", 0.9401, 0.2386, 0.3612], ["Al", 0.1692, 0.2665, 0.2639], ["Al", 0.6519, 0.1811, 0.3793], ["O", 0.3294, 0.5603, 0.385], ["O", 0.0161, 0.2486, 0.2994], ["O", 0.363, 0.7833, 0.4452], ["Al", 0.3148, 0.7314, 0.8078], ["O", 0.1403, 0.5519, 0.6606], ["Mg", 0.2951, 0.6139, 0.7112], ["Mg", 0.4747, 0.6797, 0.4349], ["O", 0.8049, 0.6278, 0.5136], ["O", 0.3652, 0.1543, 0.4673], ["O", 0.4222, 0.6857, 0.6546], ["Al", 0.1636, 0.3026, 0.564], ["O", 0.5012, 0.0373, 0.5112], ["Mg", 0.5042, 0.4332, 0.4541], ["O", 0.0747, 0.7237, 0.4906], ["O", 0.2969, 0.2615, 0.553], ["Al", 0.2408, 0.119, 0.5153], ["Al", 0.8228, 0.0563, 0.7032], ["O", 0.0345, 0.6783, 0.5898], ["O", 0.0946, 0.0577, 0.479], ["O", 0.1413, 0.1061, 0.26], ["O", 0.8707, 0.7792, 0.2407], ["O", 0.2138, 0.8066, 0.8196], ["Al", 0.5137, 0.9514, 0.7368], ["O", 0.3212, 0.3589, 0.2977], ["Mg", 0.9328, 0.7934, 0.7036], ["O", 0.2288, 0.1034, 0.6827], ["O", 0.5312, 0.5089, 0.5407], ["Al", 0.1852, 0.3944, 0.7842], ["O", 0.2679, 0.731, 0.5448], ["O", 0.3907, 0.7885, 0.7475], ["O", 0.4371, 0.7832, 0.8557], ["Mg", 0.6287, 0.5643, 0.6636], ["O", 0.6581, 0.4623, 0.6099], ["O", 0.1792, 0.9178, 0.4187], ["O", 0.4474, 0.3903, 0.3852], ["O", 0.1383, 0.3014, 0.9011], ["Mg", 0.2911, 0.9572, 0.874], ["O", 0.6211, 0.4927, 0.8067], ["O", 0.9045, 0.366, 0.3646], ["O", 0.2082, 0.3709, 0.7181], ["O", 0.0088, 0.332, 0.8061], ["O", 0.7436, 0.1125, 0.3469], ["Al", 0.7737, 0.3991, 0.4625], ["Al", 0.2141, 0.6967, 0.4803], ["O", 0.6393, 0.954, 0.6954], ["Mg", 0.0256, 0.3974, 0.5164], ["O", 0.8396, 0.7467, 0.3583], ["O", 0.984, 0.9008, 0.6282], ["Al", 0.2149, 0.4485, 0.4384], ["Al", 0.4625, 0.3603, 0.7943], ["O", 0.2329, 0.5625, 0.7877], ["Al", 0.6033, 0.171, 0.8305], ["O", 0.298, 0.3391, 0.8153], ["Al", 0.8762, 0.1585, 0.8271], ["Al", 0.5787, 0.8224, 0.6461], ["O", 0.869, 0.5623, 0.3002], ["O", 0.3274, 0.1158, 0.3432], ["O", 0.8846, 0.2336, 0.6968], ["Al", 0.9079, 0.7274, 0.2977], ["O", 0.9304, 0.8187, 0.4436], ["O", 0.7352, 0.2279, 0.4426], ["Al", 0.1624, 0.0447, 0.3166], ["O", 0.5134, 0.2296, 0.796], ["Al", 0.7939, 0.6667, 0.4199], ["O", 0.8856, 0.4437, 0.5146], ["O", 0.5944, 0.032, 0.7948], ["Al", 0.0432, 0.7665, 0.8225], ["O", 0.1111, 0.2914, 0.4913], ["O", 0.8089, 0.5178, 0.412], ["Al", 0.4057, 0.5521, 0.5315], ["Mg", 0.5073, 0.032, 0.5898], ["O", 0.0699, 0.0567, 0.3742], ["O", 0.7106, 0.1961, 0.5995], ["O", 0.0757, 0.7514, 0.6927], ["O", 0.1871, 0.9519, 0.5353], ["Al", 0.8181, 0.4496, 0.3487], ["Al", 0.77, 0.5389, 0.774], ["Al", 0.0715, 0.0623, 0.6561], ["O", 0.813, 0.4067, 0.7576], ["Al", 0.7803, 0.1045, 0.4608], ["Al", 0.9561, 0.9926, 0.7804], ["Mg", 0.2481, 0.9328, 0.683], ["O", 0.0709, 0.8661, 0.3199], ["Al", 0.563, 0.9448, 0.8563], ["O", 0.783, 0.2618, 0.8418], ["Al", 0.0832, 0.8838, 0.4768], ["O", 0.5004, 0.0533, 0.8788], ["Al", 0.8295, 0.8772, 0.6072], ["O", 0.0293, 0.1112, 0.831], ["O", 0.9997, 0.2989, 0.5817], ["O", 0.8517, 0.0391, 0.6292], ["O", 0.1409, 0.2317, 0.6326], ["O", 0.9621, 0.0133, 0.7119], ["Al", 0.6511, 0.8944, 0.5289], ["Al", 0.5116, 0.1942, 0.5067], ["Al", 0.0084, 0.8801, 0.3822], ["O", 0.5067, 0.2262, 0.5738], ["O", 0.4885, 0.0529, 0.4034], ["O", 0.6364, 0.9382, 0.4571], ["O", 0.8273, 0.0413, 0.7754], ["Al", 0.4858, 0.9468, 0.455], ["O", 0.3191, 0.9129, 0.6185], ["O", 0.9759, 0.8496, 0.7839], ["O", 0.5257, 0.7194, 0.5151], ["Al", 0.6897, 0.3324, 0.6175], ["H", 0.9881, 0.2974, 0.2769], ["H", 0.2262, 0.448, 0.2101], ["H", 0.7112, 0.018, 0.3426], ["H", 0.9259, 0.8744, 0.2346], ["H", 0.3414, 0.183, 0.9088], ["H", 0.1994, 0.3841, 0.918], ["H", 0.7608, 0.0342, 0.9099], ["H", 0.0249, 0.8684, 0.9044]]}, "structure_after_r2scan": {"lattice_angstrom": [[11.46, 0.0, 0.0], [-5.73, 9.924, 0.0], [0.0, 0.0, 26.008]], "sites_fractional": [["Mo", 0.1254, 0.6689, 0.0622], ["Se", 0.7929, 0.335, 0.9995], ["Se", 0.7927, 0.334, 0.1274], ["Mo", 0.2924, 0.0021, 0.0632], ["Se", 0.9574, 0.6674, 0.9992], ["Se", 0.9605, 0.6683, 0.1276], ["Mo", 0.1258, 0.1681, 0.0643], ["Se", 0.7922, 0.834, 0.9996], ["Se", 0.7926, 0.8347, 0.1276], ["Mo", 0.2931, 0.5016, 0.0636], ["Se", 0.9589, 0.1668, 1.0], ["Se", 0.9585, 0.1675, 0.1279], ["Mo", 0.4588, 0.8342, 0.0627], ["Se", 0.1258, 0.5007, 0.9993], ["Se", 0.1253, 0.5034, 0.1262], ["Mo", 0.4617, 0.3355, 0.0645], ["Se", 0.1243, 0.0021, 0.0002], ["Se", 0.1255, 0.0004, 0.1279], ["Mo", 0.6258, 0.668, 0.0638], ["Se", 0.2957, 0.3343, 0.0013], ["Se", 0.2944, 0.3351, 0.1278], ["Mo", 0.7925, 0.0008, 0.0636], ["Se", 0.4594, 0.667, 0.9993], ["Se", 0.459, 0.6687, 0.1274], ["Mo", 0.6261, 0.1679, 0.0632], ["Se", 0.2927, 0.8364, 0.9985], ["Se", 0.2918, 0.8345, 0.1265], ["Mo", 0.7934, 0.5017, 0.0638], ["Se", 0.4601, 0.1701, 0.9999], ["Se", 0.4596, 0.167, 0.1277], ["Mo", 0.9587, 0.8339, 0.0637], ["Se", 0.6265, 0.5016, 0.0], ["Se", 0.628, 0.5029, 0.1282], ["Mo", 0.959, 0.3339, 0.0634], ["Se", 0.6263, 0.001, 0.9994], ["Se", 0.625, 0.0004, 0.127], ["O", 0.8785, 0.4492, 0.6495], ["Al", 0.4945, 0.3749, 0.5843], ["Al", 0.03, 0.6124, 0.6513], ["Al", 0.8113, 0.3315, 0.6997], ["Al", 0.3432, 0.0613, 0.4028], ["Al", 0.846, 0.1607, 0.5873], ["O", 0.2835, 0.135, 0.8822], ["Al", 0.0746, 0.1365, 0.4193], ["O", 0.7071, 0.7654, 0.6455], ["Al", 0.3324, 0.4155, 0.3603], ["O", 0.9174, 0.1339, 0.4139], ["O", 0.8094, 0.0818, 0.5263], ["Mg", 0.2967, 0.6526, 0.6056], ["Al", 0.3048, 0.2984, 0.6812], ["O", 0.2756, 0.491, 0.5705], ["Mg", 0.4666, 0.2966, 0.325], ["O", 0.1444, 0.5277, 0.4637], ["Al", 0.9152, 0.4174, 0.8117], ["O", 0.7794, 0.6212, 0.7178], ["O", 0.4305, 0.3167, 0.7292], ["O", 0.6475, 0.6409, 0.4438], ["Mg", 0.075, 0.3571, 0.66], ["O", 0.777, 0.8344, 0.5435], ["O", 0.9314, 0.5879, 0.8188], ["Al", 0.6838, 0.6683, 0.5134], ["Al", 0.2049, 0.8304, 0.5685], ["Al", 0.4958, 0.2051, 0.7245], ["O", 0.6368, 0.3007, 0.3416], ["O", 0.3755, 0.4859, 0.4713], ["O", 0.7526, 0.0242, 0.8728], ["O", 0.5948, 0.9108, 0.5886], ["Al", 0.1915, 0.2157, 0.8617], ["O", 0.4339, 0.0341, 0.7163], ["O", 0.1414, 0.3527, 0.2186], ["O", 0.6167, 0.349, 0.4785], ["O", 0.6393, 0.2713, 0.6839], ["O", 0.0911, 0.8498, 0.8844], ["Al", 0.9449, 0.6168, 0.5293], ["O", 0.4359, 0.4126, 0.6408], ["O", 0.1821, 0.3, 0.3974], ["Al", 0.9044, 0.2012, 0.3534], ["Al", 0.1712, 0.2598, 0.2645], ["Al", 0.6636, 0.1866, 0.3772], ["O", 0.328, 0.5516, 0.3859], ["O", 0.0132, 0.2345, 0.3004], ["O", 0.374, 0.7864, 0.4439], ["Al", 0.3225, 0.7337, 0.8082], ["O", 0.1514, 0.5598, 0.6596], ["Mg", 0.3042, 0.6175, 0.7114], ["Mg", 0.4737, 0.6723, 0.4334], ["O", 0.8131, 0.6298, 0.5053], ["O", 0.3713, 0.154, 0.465], ["O", 0.4341, 0.6904, 0.6557], ["Al", 0.1741, 0.3098, 0.5647], ["O", 0.5066, 0.0368, 0.5108], ["Mg", 0.5143, 0.4341, 0.4517], ["O", 0.0831, 0.726, 0.488], ["O", 0.3049, 0.2643, 0.5517], ["Al", 0.2446, 0.1252, 0.5117], ["Al", 0.8329, 0.0607, 0.7028], ["O", 0.0388, 0.6816, 0.5876], ["O", 0.1031, 0.0608, 0.4724], ["O", 0.1491, 0.1025, 0.2554], ["O", 0.868, 0.7662, 0.2393], ["O", 0.2206, 0.8084, 0.8194], ["Al", 0.5227, 0.9541, 0.7368], ["O", 0.3218, 0.3532, 0.2981], ["Mg", 0.9391, 0.7947, 0.7035], ["O", 0.2401, 0.1078, 0.6826], ["O", 0.5444, 0.5134, 0.5404], ["Al", 0.192, 0.3966, 0.7837], ["O", 0.2726, 0.7324, 0.5429], ["O", 0.3991, 0.7917, 0.7481], ["O", 0.4431, 0.7871, 0.8568], ["Mg", 0.6384, 0.5662, 0.6627], ["O", 0.6708, 0.4665, 0.6086], ["O", 0.1875, 0.916, 0.4146], ["O", 0.4659, 0.3982, 0.382], ["O", 0.1387, 0.2983, 0.9026], ["Mg", 0.299, 0.9609, 0.873], ["O", 0.627, 0.4936, 0.8073], ["O", 0.8665, 0.3269, 0.3581], ["O", 0.2191, 0.3778, 0.7176], ["O", 0.0162, 0.3346, 0.8056], ["O", 0.7221, 0.082, 0.3446], ["Al", 0.7804, 0.3958, 0.4623], ["Al", 0.2227, 0.6969, 0.4778], ["O", 0.6492, 0.9567, 0.6957], ["Mg", 0.0388, 0.4104, 0.5204], ["O", 0.8516, 0.7294, 0.3563], ["O", 0.9956, 0.9071, 0.6271], ["Al", 0.2165, 0.4313, 0.4433], ["Al", 0.4685, 0.3615, 0.7944], ["O", 0.2423, 0.5649, 0.7883], ["Al", 0.6098, 0.174, 0.8304], ["O", 0.3023, 0.339, 0.8154], ["Al", 0.8839, 0.1605, 0.8269], ["Al", 0.5904, 0.8262, 0.6463], ["O", 0.8765, 0.5494, 0.2953], ["O", 0.329, 0.1104, 0.3405], ["O", 0.8931, 0.2375, 0.6972], ["Al", 0.9144, 0.7143, 0.2943], ["O", 0.9409, 0.8212, 0.4394], ["O", 0.745, 0.2264, 0.443], ["Al", 0.1675, 0.0325, 0.3103], ["O", 0.5175, 0.2293, 0.7954], ["Al", 0.8039, 0.6615, 0.4212], ["O", 0.8927, 0.447, 0.5146], ["O", 0.6014, 0.0343, 0.7952], ["Al", 0.0499, 0.7677, 0.8229], ["O", 0.1183, 0.3023, 0.497], ["O", 0.8154, 0.5092, 0.4098], ["Al", 0.4172, 0.5543, 0.5318], ["Mg", 0.5152, 0.0332, 0.5893], ["O", 0.0641, 0.0372, 0.3646], ["O", 0.7186, 0.1971, 0.5995], ["O", 0.0823, 0.7546, 0.6913], ["O", 0.1912, 0.9561, 0.5324], ["Al", 0.8096, 0.4406, 0.3448], ["Al", 0.7756, 0.5399, 0.7743], ["Al", 0.0829, 0.0669, 0.656], ["O", 0.8173, 0.4069, 0.7579], ["Al", 0.7958, 0.1081, 0.4613], ["Al", 0.9632, 0.9948, 0.7802], ["Mg", 0.2563, 0.9347, 0.6815], ["O", 0.0801, 0.8536, 0.3138], ["Al", 0.5701, 0.9484, 0.8573], ["O", 0.79, 0.2633, 0.8416], ["Al", 0.0927, 0.8866, 0.4731], ["O", 0.5072, 0.0574, 0.879], ["Al", 0.8404, 0.8818, 0.6064], ["O", 0.0346, 0.1115, 0.8315], ["O", 0.0084, 0.3067, 0.5849], ["O", 0.86, 0.0424, 0.6293], ["O", 0.1517, 0.2364, 0.6329], ["O", 0.9729, 0.0171, 0.7117], ["Al", 0.6608, 0.8965, 0.5285], ["Al", 0.5158, 0.193, 0.5056], ["Al", 0.0182, 0.8648, 0.3771], ["O", 0.5159, 0.2288, 0.5729], ["O", 0.4992, 0.0571, 0.403], ["O", 0.6492, 0.9435, 0.4578], ["O", 0.836, 0.0444, 0.7747], ["Al", 0.4976, 0.9502, 0.454], ["O", 0.3243, 0.9127, 0.6164], ["O", 0.9826, 0.8516, 0.7845], ["O", 0.5363, 0.7214, 0.514], ["Al", 0.6985, 0.3342, 0.6165], ["H", 0.9995, 0.2936, 0.2771], ["H", 0.2077, 0.4468, 0.2172], ["H", 0.6766, 0.9854, 0.3447], ["H", 0.9202, 0.8613, 0.2324], ["H", 0.3454, 0.1827, 0.91], ["H", 0.1987, 0.3854, 0.9167], ["H", 0.776, 0.0268, 0.9087], ["H", 0.0369, 0.8741, 0.9049]]}, "definitions": "The barrier for holes is the channel's valence edge less the insulator's, and that for electrons is the insulator's conduction edge less the channel's. By our own rule, the glass's valence edge passes over one filled level for every 20 anions, which in oxides usually puts it 0.2 to 0.7 eV under the highest, and with nitrogen can put it further. Its conduction edge passes over up to as many empty levels that are spread over fewer than ten atoms.", "run_times": ["r²SCAN and HSE06 on the channel in our DFT code, 2 runs (3 to 12 atoms): 10 to 58 s each on 16 vCPUs (AMD EPYC).", "melt, quench and vibrations of the glass with PET-MAD, 6 runs (120 atoms): 1,024 to 1,135 s each on 4 vCPUs (Intel Xeon).", "r²SCAN relaxation of the glass in our DFT code, 6 runs (120 atoms): 125 to 513 s each on 16 vCPUs (AMD EPYC, Intel Xeon).", "levels of the glass in our DFT code, once with HSE06 and twice with dielectric-dependent PBE0, 6 runs (120 atoms): 179 to 343 s each on 16 vCPUs (AMD EPYC, Intel Xeon).", "melt and quench of the film with PET-MAD, 16 runs (156 atoms): 2,537 to 3,203 s each on 4 vCPUs (AMD EPYC).", "relaxation of the sheet on the film with PET-MAD and D3, 16 runs (192 atoms): 415 to 857 s each on 4 vCPUs (AMD EPYC).", "r²SCAN+rVV10 relaxation of the stack in our DFT code, 16 runs (192 atoms): 64 to 201 s each on 16 vCPUs (AMD EPYC, Intel Xeon)."]}